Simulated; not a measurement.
{"formula": "Sr2Mg5Zn12", "space_group": "R-3m", "property": "plasma frequency and Fermi velocity", "method": {"name": "r²SCAN", "program": "The DFT code and BoltzTraP2 26.3.1", "known_error": "In our tests on 28 metals, its plasma frequencies missed the measured ones by 13% in the median and were mostly too high, most of all in the magnets Fe and FeSn, at 1.7 and 2.6 times the measured."}, "notes": ["BoltzTraP2 interpolated the bands from 3560 irreducible k-points. The sums over the Fermi surface are at 300 K, without spin–orbit coupling. The plasma frequency is Drude's, unscreened. All electrons are taken to have one mean free path λ, which isn't calculated. Correlations that make electrons heavier are left out."], "values": {"plasma_frequency_eV": 3.92, "rms_fermi_velocity_1e5_m_per_s": 5.83, "resistivity_times_mean_free_path_1e-16_ohm_m2": 20.3, "lowest_plasma_frequency_eV": 3.46, "highest_plasma_frequency_eV": 4.12, "resistivity_times_mean_free_path_along_best_axis_1e-16_ohm_m2": 18.7, "resistivity_times_mean_free_path_along_worst_axis_1e-16_ohm_m2": 24.6}, "structure": {"cell": {"a": 9.384, "c": 13.978}, "sites": [["Sr", "6c", 0, 0, 0.3445], ["Mg", "6c", 0, 0, 0.0994], ["Mg", "9d", 0.5, 0, 0.5], ["Zn", "18f", 0.2864, 0, 0], ["Zn", "18h", 0.1601, 0.8399, 0.4888]], "relaxed_in": "r²SCAN", "starting_structure": "a calculated one from the Alexandria database"}, "ground_state": {"method": "r²SCAN", "program": "dft", "energy_above_hull_meV_per_atom": 57, "magnetic_order": "none"}, "notes_on_the_results": {"notes": ["The plasma frequency is 4.12 eV in the ab plane and 3.46 along c, with a root mean square of 3.92. On their own k-mesh, these sums have 0.32 states per eV and atom at the Fermi level.", "The resistivity times λ is 18.7 × 10⁻¹⁶ Ω m² in the ab plane and 24.6 along c, with a harmonic mean of 20.3."]}, "run_times": {"this_property": ["r²SCAN single point with band energies, 12 runs (19 atoms, 175 k-points): from 8 s (bands at 31 k-points) to 3.5 min (bands at 1,780 k-points) on 16 vCPUs, summing to 17 min.", "BoltzTraP2, band interpolation and Boltzmann transport, 5 runs (19 atoms): from 5 s (9 bands, 31 irreducible k-points) to 15 s (9 bands, 1,243 irreducible k-points) on 4 vCPUs (AMD EPYC), summing to 42 s.", "BoltzTraP2, band interpolation and Boltzmann transport (19 atoms, 9 bands, 3,560 irreducible k-points): 59 s on 32 vCPUs (AMD EPYC).", "Together these used 5.2 vCPU-hours."]}}